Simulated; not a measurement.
{"formula": "K5AmO6", "space_group": "C2/m", "property": "effective masses", "method": {"name": "r²SCAN without spin–orbit coupling or phonons, as the bare bands' conductivity masses, averaged over each edge's carriers at 300 K", "program": "The DFT code and BoltzTraP2 26.3.1"}, "notes": ["A carrier's mass is the harmonic mean over directions.", "The distance to the next band is the least at one k-point, among the states within 0.1 eV of the edge.", "A density-of-states mass is that of one band with both spins which would hold as many carriers.", "The moments are held in their order, which a real crystal may have lost at 300 K. Another order, even of nearly the same energy, can halve or double a heavy mass.", "Values are capped at 50 mₑ. A heavier mass is only rough, and the interpolation's noise can make it far too light.", "In reality an actinide's 5f bands are much changed by spin–orbit coupling and by correlation, which are left out, so the figures for any edge that is made of them are only a rough guide.", "Coordinates of k are in the reciprocal axes of the conventional cell.", "The remaining notes are on the crystal's structure and ground state.", "Nearly all the compounds of Am from which the hull is built are copies of like elements' compounds, so a missing competing phase is likelier than usual.", "A partly filled 5f shell has several states in r²SCAN, and a calculation can end in one that is up to 0.1 eV per atom above the lowest, with another gap and another ranking of the magnetic orders. In our tests against measurement, r²SCAN bound trivalent americium too weakly, by about 0.8 eV for each Am atom, and tetravalent by 0.4. So it can make americium divalent where it really isn't.", "r²SCAN puts the filled 5f levels of americium too high and the empty ones too low, so the real gap may be much wider than r²SCAN's, as it was by 1.5 to 2 eV in our tests of three dioxides.", "r²SCAN can choose the wrong magnetic order, or give one to a crystal that really has none."], "caution": "Some of these results are doubtful; see the notes after them.", "structure": {"cell": {"a": 6.5, "b": 11.088, "c": 6.331, "beta": 110.68}, "sites": [["K", "2a", 0, 0, 0], ["K", "4g", 0, 0.3286, 0], ["K", "4h", 0, 0.1661, 0.5], ["Am", "2d", 0, 0.5, 0.5], ["O", "4i", 0.3155, 0, 0.6952], ["O", "8j", 0.1961, 0.3704, 0.7029]], "relaxed_in": "r²SCAN", "starting_structure": "a guess, made by putting other elements into another crystal's structure, with its cell estimated from like compounds, by learned potentials and a fit to DFT's volumes"}, "values": {"electron_mass_mₑ": 35, "electron_masses_by_direction_mₑ": {"at 6° from the normal to the ab plane": 20, "at 6° from a": "over 50", "along b": "over 50"}, "electron_density_of_states_mass_mₑ": 17, "effective_density_of_conduction_states_at_300_K_per_cm3": 1.8e+21, "conduction_bottom_at": "zone-boundary point k = (0.5, 0.5, 0)", "distance_to_the_next_conduction_band_of_its_spin_eV": 0.0, "distance_to_the_conduction_bottom_of_the_other_spin_eV": 0.93, "hole_mass_mₑ": 10, "hole_masses_by_direction_mₑ": {"along a": 6.5, "normal to the ab plane": 10, "along b": 23}, "hole_density_of_states_mass_mₑ": 6.9, "effective_density_of_valence_states_at_300_K_per_cm3": 4.5e+20, "valence_top_at": "near k = (0.6, 0.02, −0.53)", "distance_to_the_next_valence_band_of_its_spin_eV": 0.83, "distance_to_the_valence_top_of_the_other_spin_eV": 1.02}, "ground_state": {"method": "r²SCAN", "program": "dft", "energy_above_hull_meV_per_atom": 0, "magnetic_order": "ferromagnetic", "kind_of_order_is_decided_in_this_method": false}, "notes_on_the_results": {"notes": ["Electrons, whose edge lies at the zone-boundary point k = (0.5, 0.5, 0): 20.3 mₑ at 6° from the normal to the ab plane, 54 at 6° from a and 57 along b, with a harmonic mean of 35.2. Their density-of-states mass, that of one band with both spins which would hold as many carriers as all their valleys do, is 17.3 mₑ. At the edge's own wavevector, the next band of its spin lies 0.07 eV higher. Among the states within 0.1 eV of the edge, that vertical distance falls to zero. The other spin's edge lies about 0.93 eV higher.", "HSE06 puts the valence top at zone-boundary point k = (0.5, 0.5, −0.5), so the holes' masses may differ from these.", "The gap of these bands, 0.53 eV, is well under HSE06's, 2.07, so their edges may be other states than the real ones, or have other shapes.", "The remaining notes are on the crystal's structure and ground state.", "The ground state's moments on americium are the spins alone, without the orbital moments that spin–orbit coupling brings. The real moments on americium, and their order, may be quite different, or they may vanish.", "The magnetic order is undecided, since the lowest states are too close to rank with confidence.", "The gap depends on the order: in r²SCAN and on the same k-points, another state, with opposed spins and no net moment, has a gap that is 0.06 eV wider.", "Spin–orbit coupling takes the ground state's largest spin moment from 2.45 to 0.23 μB."], "on_the_method": {"known_error": "We have no test on magnets or on bands as narrow as its electrons' and holes', whose masses depend strongly on the functional, and whose real carriers often hop as small polarons."}}, "run_times": {"this_property": ["r²SCAN single point with band energies, 5 runs (12 atoms, 192 k-points, spin-polarised): from 2.0 min (bands at 1 k-point) to 2.8 min (bands at 148 k-points) on 16 vCPUs (Intel Xeon), summing to 13 min.", "BoltzTraP2, band interpolation and Boltzmann transport (12 atoms, 3 bands, 196 irreducible k-points): 3 s on 4 vCPUs (AMD EPYC).", "Together these used 3.4 vCPU-hours."]}}